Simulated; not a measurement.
{"formula": "Ca2Ga2O5", "space_group": "Ima2", "property": "thermal expansion", "method": {"name": "the quasi-harmonic approximation to first order (Grüneisen's relation), by finite displacements in r²SCAN", "program": "The DFT code for the forces and stresses, with our own scripts for the phonons and their sums", "known_error": "In our test of r²SCAN on 31 insulators without moments, mostly simple and all bonded in three dimensions, the mean coefficient near 300 K was typically 9% from the measured one, and nine in ten were within 20%, while the seven whose axes were compared, all uniaxial, were typically 1 × 10⁻⁶/K off along an axis and 4 at worst, which a crystal that expands more may exceed."}, "notes": ["The phonons are frozen waves at 4 special wavevectors, in supercells of up to 36 atoms, with the crystal pulled and pushed by up to 0.8%.", "The modes and the stiffness are kept as at 0 K, so above 300 K a real crystal's coefficient usually rises further than these do.", "The full quasi-harmonic approximation, which lets the crystal soften as it swells, tends to overshoot in insulators. Here the full approximation takes each frequency as a straight line in the strain. In our test on seven cubic crystals, a fifth to a third of its rise over the first-order value came from that simplification.", "The listed modes are at the volume of 0 K, and their Grüneisen parameters are for pressure from all sides. A single mode's is less sure than a group's, above all at a low frequency.", "Left out are defects, melting and other changes of phase, and any anharmonicity beyond the modes' shift with strain.", "A mean coefficient is over the directions, and at one temperature unless a range is named. The bulk moduli are Reuss's bound. Those at 0 and 300 K are the static lattice's at those temperatures' volumes, so they have only the softening that comes from swelling. The modes are grouped by frequency, and their Grüneisen parameters are weighted by heat capacity. Those, the thermal pressures and any compliances are at the volume of 0 K with zero-point motion, and the mean coefficient is the thermal pressure over three times the modulus there.", "Wavevectors q are in the reciprocal axes of the conventional cell. After ≡ comes the shortest equivalent one.", "The remaining notes are on the crystal's structure and ground state.", "The gap in r²SCAN is typically 20 to 30% too narrow, by our tests."], "caution": "Some of these results are doubtful; see the notes after them.", "values": {"mean_linear_expansion_at_300_K_1e-6_per_K": 10.5, "expansion_by_axis_at_300_K_1e-6_per_K": {"a": 24, "b": 1.6, "c": 5.8}, "thermal_pressure_by_axis_at_300_K_MPa_per_K": {"a": 5.7, "b": 3.7, "c": 3.8}, "compliances_at_0_K_per_TPa": {"S11": 7.56, "S22": 5.75, "S33": 5.11, "S12": -3.11, "S13": -2.03, "S23": -0.5}, "mean_linear_expansion_by_temperature_1e-6_per_K": {"100 K": 4.8, "200 K": 8.7, "300 K": 10.5, "400 K": 11.3, "500 K": 11.8, "700 K": 12.3, "1000 K": null, "1300 K": null}, "mean_linear_expansion_from_300_to_1000_K_1e-6_per_K": null, "fully_quasi_harmonic_expansion_at_300_K_1e-6_per_K": 11.2, "mean_gruneisen_parameter_at_300_K": 1.63, "mean_frequency_by_third_of_the_modes_cm-1": {"lowest": 154, "middle": 294, "highest": 550}, "gruneisen_parameter_by_third_of_the_modes": {"lowest": 1.9, "middle": 1.6, "highest": 1.3}, "part_of_mean_expansion_by_third_of_the_modes_1e-6_per_K": {"lowest": 4.8, "middle": 3.6, "highest": 2.1}, "thermal_pressure_at_300_K_MPa_per_K": 4.4, "zero_point_swelling_percent_of_volume": 0.84, "volume_at_300_K_Å3_per_atom": 12.24, "density_at_300_K_g_per_cm3": 4.51, "static_bulk_modulus_GPa": 145, "bulk_modulus_at_0_K_GPa": 140, "bulk_modulus_at_300_K_GPa": 137, "heat_capacity_at_constant_pressure_at_300_K_J_per_K_mol_atoms": 20.1, "specific_heat_at_300_K_J_per_g_K": 0.604, "calculated_wavevectors": [{"at": "q = (0, 0, 1) ≡ (1, 0, 0)", "percent_of_zone": 25.0, "modes_as_cm-1_and_gruneisen_parameter": [[73, 0.9], [83, 0.0], [101, 0.6], [104, 0.8], [110, 6.5], [129, 2.1], [138, 3.8], [145, 1.6], [148, 2.5], [156, 1.4], [162, 1.9], [165, 5.0], [172, 1.69], [179, 3.1], [200, 1.76], [204, 1.72], [217, 1.85], [219, 1.47], [224, 1.83], [226, 1.63], [235, 1.75], [250, 0.78], [252, 1.41], [260, 1.38], [269, 1.33], [273, 1.51], [285, 1.03], [300, 1.25], [300, 1.81], [315, 2.24], [316, 0.93], [338, 1.22], [338, 1.45], [340, 1.64], [354, 1.4], [368, 1.45], [379, 2.93], [388, 0.67], [393, 1.65], [403, 1.71], [416, 1.18], [449, 0.96], [482, 1.44], [492, 1.16], [494, 0.92], [581, 1.45], [592, 1.99], [595, 0.91], [630, 1.84], [664, 1.43], [686, 0.96], [710, 1.16], [742, 1.35], [749, 1.12]]}, {"at": "q = (1/2, 1/2, 0)", "percent_of_zone": 25.0, "modes_as_cm-1_and_gruneisen_parameter": [[83, 0.9], [91, 0.7], [96, 1.2], [107, 0.8], [113, 2.5], [130, 2.8], [141, 1.7], [146, 3.5], [152, 2.8], [161, 2.0], [169, 1.6], [171, 1.31], [182, 1.82], [186, 0.65], [197, 2.15], [203, 1.95], [211, 2.6], [222, 1.86], [222, 1.87], [223, 2.32], [238, 1.49], [247, 1.54], [254, 2.19], [261, 1.59], [268, 1.63], [276, 1.12], [294, 1.21], [296, 1.62], [297, 1.65], [303, 1.41], [323, 1.07], [332, 0.86], [335, 0.8], [335, 1.46], [339, 1.09], [371, 1.87], [380, 1.3], [397, 1.52], [405, 1.34], [418, 1.31], [423, 1.38], [481, 1.21], [483, 0.89], [507, 1.22], [516, 2.31], [516, 2.18], [595, 0.93], [608, 1.45], [646, 1.32], [649, 1.5], [701, 1.18], [706, 0.94], [738, 1.36], [740, 1.33]]}, {"at": "q = (1/2, 0, 1/2)", "percent_of_zone": 25.0, "modes_as_cm-1_and_gruneisen_parameter": [[74, 3.3], [74, 3.3], [107, 1.3], [107, 1.3], [129, 1.6], [129, 1.6], [142, 1.0], [142, 1.0], [159, 1.7], [159, 1.7], [176, 1.7], [176, 1.7], [192, 1.69], [192, 1.69], [204, 2.1], [204, 2.1], [217, 1.88], [217, 1.88], [233, 2.29], [233, 2.29], [258, 1.98], [258, 1.98], [265, 2.11], [265, 2.11], [282, 1.35], [282, 1.35], [296, 1.44], [296, 1.44], [312, 1.21], [312, 1.21], [317, 1.32], [317, 1.32], [345, 1.53], [345, 1.53], [366, 1.16], [366, 1.16], [374, 1.36], [374, 1.36], [415, 1.23], [415, 1.23], [452, 1.07], [452, 1.07], [482, 1.07], [482, 1.07], [549, 2.18], [549, 2.18], [590, 1.37], [590, 1.37], [642, 1.39], [642, 1.39], [701, 1.02], [701, 1.02], [734, 1.3], [734, 1.3]]}, {"at": "q = (0, 1/2, 1/2)", "percent_of_zone": 25.0, "modes_as_cm-1_and_gruneisen_parameter": [[75, 4.4], [77, 5.1], [120, 1.0], [129, 0.9], [132, 1.0], [139, 1.4], [142, 0.9], [144, 0.4], [158, 1.5], [159, 1.4], [166, 1.4], [169, 1.7], [176, 0.36], [182, 2.21], [203, 1.06], [205, 1.83], [209, 2.06], [216, 1.19], [222, 1.91], [228, 1.62], [254, 1.05], [254, 1.77], [261, 2.15], [278, 1.24], [281, 1.83], [285, 1.49], [298, 1.59], [303, 1.81], [307, 1.68], [313, 1.49], [323, 1.54], [333, 1.29], [349, 2.02], [350, 1.86], [360, 1.68], [363, 1.81], [387, 1.24], [396, 1.19], [405, 1.18], [431, 0.9], [431, 1.33], [470, 0.83], [477, 1.13], [485, 0.94], [573, 1.44], [592, 1.75], [602, 1.52], [612, 1.53], [613, 1.91], [669, 1.32], [673, 1.12], [707, 1.04], [715, 1.15], [718, 1.26]]}]}, "structure": {"cell": {"a": 14.58, "b": 5.571, "c": 5.352}, "sites": [["Ca", "8c", 0.1071, 0.0276, 0], ["Ga", "4a", 0, 0, 0.4883], ["Ga", "4b", 0.25, 0.5707, 0.0353], ["O", "4b", 0.25, 0.6237, 0.3853], ["O", "8c", 0.0142, 0.7457, 0.24], ["O", "8c", 0.1411, 0.0701, 0.4578]], "relaxed_in": "r²SCAN", "starting_structure": "a calculated one from the Materials Project"}, "ground_state": {"method": "r²SCAN", "program": "dft", "energy_above_hull_meV_per_atom": 9, "magnetic_order": "none"}, "notes_on_the_results": {"notes": ["As a check, a set that samples the zone more coarsely (one special wavevector, in a supercell of 36 atoms) gives a mean coefficient of 10.4 × 10⁻⁶/K and a mean Grüneisen parameter of 1.62, both at 300 K. Along an axis the two sets' coefficients differ by up to 1.4 × 10⁻⁶/K. Both sets were chosen by the learned potentials PET-OMAD and PET-MAD, which give 10.6 and 11.3 × 10⁻⁶/K for the mean coefficient at 300 K, on structures that the potentials relaxed and DFT didn't.", "By 1000 K its length along an axis has changed by over 1.7%, beyond which this first-order theory isn't trusted. At face value, and if the crystal stays solid, its mean coefficients in 10⁻⁶/K are 12.5 at 1000 K, 12.6 at 1300 K and an average of 12.0 from 300 to 1000 K, none of which is counted as a result.", "In the coarser set of wavevectors, the Grüneisen parameters of the groups of modes differ by up to 0.06, and their mean frequencies by up to 1%.", "No mode at these wavevectors has a negative Grüneisen parameter.", "In DFT the crystal has no imaginary mode at the wavevectors that were calculated for these numbers, near the volume that zero-point motion gives it. It is stable throughout the zone in the learned potentials PET-OMAD, PET-MAD and PET-OMat, on structures that the potentials relaxed and DFT didn't.", "A separate calculation of its harmonic spectrum, by frozen waves, found no imaginary mode at its own wavevectors."]}, "run_times": {"this_property": ["The learned potential PET-OMAD, relaxation, and quasi-harmonic phonons in supercells (18-atom unit cell): 3.5 min on 4 vCPUs (Intel Xeon).", "The learned potential PET-MAD, relaxation, and quasi-harmonic phonons in supercells (18-atom unit cell): 5.5 min on 4 vCPUs (Intel Xeon).", "The learned potential PET-OMat, relaxation, and quasi-harmonic phonons in supercells (18-atom unit cell): 3.5 min on 4 vCPUs (Intel Xeon).", "r²SCAN single point, 42 runs (18 atoms, 120 k-points): 12 to 24 s each on 4 vCPUs (AMD EPYC), summing to 13 min.", "r²SCAN single point, 600 runs (36 atoms): from 13 s to 25 s (both of those: 40 k-points) on 16 vCPUs (AMD EPYC), summing to 3.0 h.", "Together these used 50 vCPU-hours."]}}